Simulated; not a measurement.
{"formula": "GaN", "space_group": "P4_2/mnm", "property": "large polarons", "method": {"name": "r²SCAN, by Fröhlich's model and Feynman's solution of it, from the band masses, the Born charges and the vibrations at Γ", "program": "dft", "known_error": "In our tests on six simple semiconductors and halides, the electrons' coupling lay within 20% of the value that follows from measurements in five (listed by Devreese, arXiv:cond-mat/0004497) and was half of it in CuCl (whose measured phonon we took from memory), and holes, edges of d or f bands and compounds of Pb, Bi or Po weren't tested."}, "notes": ["Masses are in electron masses, at the polar phonons' energy from each band edge, and α is the Fröhlich coupling. The model leaves out short-range forces, which can trap a carrier whatever its α.", "Here k is in the reciprocal vectors of the cell that is given.", "The remaining notes are on the crystal's structure and ground state.", "The gap in r²SCAN is typically 20 to 30% too narrow, by our tests."], "values": {"electron_frohlich_coupling": 0.47, "electron_polaron_binding_meV": 42, "electron_polaron_mass_m_e": 0.21, "hole_frohlich_coupling": 1.52, "hole_polaron_binding_meV": 139, "hole_polaron_mass_m_e": 2.6, "mean_longitudinal_polar_phonon_meV": 89}, "structure": {"cell": {"a": 5.468, "c": 3.182}, "sites": [["Ga", "4f", 0.1792, 0.1792, 0], ["N", "4g", 0.1828, 0.8172, 0]], "relaxed_in": "r²SCAN", "starting_structure": "a calculated one from the Alexandria database"}, "ground_state": {"method": "r²SCAN", "program": "dft", "energy_above_hull_meV_per_atom": 56, "magnetic_order": "none"}, "notes_on_the_results": {"notes": ["ε∞ is 5.26 and ε₀ is 9.58, and 1/ε∞ − 1/ε₀, as a mean over directions, is 0.0855. The longitudinal polar modes that screen most lie between 72 and 96 meV.", "Electrons, at Γ: the conductivity mass is 0.20, and α uses ⟨√m⟩² = 0.20. Summed over the polar modes, α is 0.47, and with a mean phonon of 89 meV the length √(ħ/2mω) is 14.7 Å. The polaron is bound by 42.3 meV, and its mass is 0.21.", "Holes, at a point near k = (0.04, 0.04, 0): the conductivity mass is 2.0, and α uses ⟨√m⟩² = 2.1. Summed over the polar modes, α is 1.52, and with a mean phonon of 89 meV the length √(ħ/2mω) is 4.5 Å. That is only a few atomic spacings, so the model's values are rough. The polaron is bound by 139 meV, and its mass is 2.6.", "The remaining notes are on the crystal's structure and ground state.", "The crystal lies 56 meV per atom above another structure of this formula, one from the Materials Project in space group P6_3mc."]}, "run_times": {"this_property": ["r²SCAN DFPT Γ-point phonons, permittivity and Born charges with their ground state (8 atoms, 160 k-points, further k-points of its own for the field's response): 14 s on 16 vCPUs (AMD EPYC).", "r²SCAN single point with band energies, 3 runs (8 atoms, 90 k-points): from 5 s (bands at 1 k-point) to 11 s (bands at 92 k-points) on 4 vCPUs, summing to 25 s.", "Together these used 5.4 vCPU-minutes."]}}